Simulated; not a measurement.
{"formula": "CuGaSe2", "space_group": "I-42d", "property": "sound speeds, the Debye temperature, and rough estimates of the thermal conductivity", "method": {"name": "Christoffel's equation for sound, starting from the crystal as relaxed in BLYP", "program": "dft", "run_in": "BLYP", "by_quantity": ["Debye temperature, longitudinal speed of sound, transverse speed of sound: BLYP, from the elastic constants"], "in_general": "The elastic constants, from strained cells in the ground state's own method, give the speeds and the Debye temperature. Cahill's model gives the conductivity of a glass, and Slack's formula a rough one for the crystal, with no scattering calculated and the anharmonicity guessed from Poisson's ratio. In our test on 51 measured crystals, with r²SCAN's elastic constants, Slack's was typically off by a factor of 2.6, either way. The ground state's own program gives the stresses. Our own scripts fit the elastic constants to them, and apply the published formulas."}, "structure": {"cell": {"a": 5.797, "c": 11.508}, "sites": [["Cu", "4a", 0, 0, 0], ["Ga", "4b", 0, 0, 0.5], ["Se", "8d", 0.2454, 0.25, 0.125]], "relaxed_in": "BLYP", "starting_structure": "a measured one from the Crystallography Open Database"}, "values": {"longitudinal_sound_speed_of_a_polycrystal_in_km/s": 4.13, "shear_sound_speed_of_a_polycrystal_in_km/s": 2.33, "Debye_mean_of_the_sound_speeds_in_km/s": 2.57, "highest_sound_speed_in_any_direction_in_km/s": 4.42, "lowest_sound_speed_in_any_direction_in_km/s": 1.87, "acoustic_impedance_of_a_polycrystal_in_MRayl": 20.7, "Debye_temperature_from_the_elastic_constants_in_K": 264, "least_lattice_thermal_conductivity_at_300_K_by_Cahill's_model_in_W/(m_K)": 0.56, "lattice_thermal_conductivity_at_300_K_by_Slack's_formula_in_W/(m_K)": null}, "notes_on_the_results": {"notes": ["Sound, from the elastic constants by the DFT code's BLYP: in a polycrystal 4.13 km/s lengthwise and 2.33 in shear, from a bulk modulus of 49.1 GPa, a shear modulus of 27.2 GPa and a density of 5.00 g/cm³. Its acoustic impedance is 20.7 MRayl.", "The three waves' speeds in km/s are 3.81, 2.70 and 2.70 along a; 3.80, 2.70 and 2.70 along c. Over all directions they range from 1.87 to 4.42.", "Debye temperature: 264 K, from a mean speed of 2.57 km/s, which is over the single crystal's directions and weights the slowest waves most.", "Cahill's model gives 0.56 W/(m K) at 300 K for the conductivity that its lattice would have as a glass, which is roughly the least that it could have.", "In BLYP it is a metal, whose electrons carry and scatter heat, so Slack's estimate is left out."]}, "run_times": {"this_calculation": ["BLYP relaxation in a fixed cell for the elastic constants, 4 runs (8 atoms, 12×12×12 k-mesh, 5 steps): 70 s to 3.9 min each on 16 vCPUs, summing to 8.6 min."]}}